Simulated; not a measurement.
{"formula": "Hf", "space_group": "P6_3/mmc", "property": "the elastic constants, and the bulk, shear and Young's moduli", "method": {"name": "small strains, starting from the crystal as relaxed in vdW-DF-cx", "program": "VASP 6.6.1", "run_in": "vdW-DF-cx", "as_run": ["VASP strained the relaxed crystal, in vdW-DF-cx."], "in_general": "The cell is strained slightly along each independent direction, its atoms are relaxed, and the elastic constants are read from the stresses, in the ground state's own method and magnetic order. The moduli are Hill's means for a dense polycrystal at 0 K. They say how a perfect crystal gives at first, and nothing of when it yields or breaks. Our DFT code, VASP or ABINIT gives the forces and stresses, and our own scripts fit the constants to them. Outside our DFT code they also relax the atoms, and they correct VASP's stress for its cutoff."}, "notes": ["VASP strained the relaxed crystal, in vdW-DF-cx."], "structure": {"cell": {"a": 3.159, "c": 4.999}, "sites": [["Hf", "2c", "1/3", "2/3", 0.25]], "relaxed_in": "vdW-DF-cx", "starting_structure": "a measured one from the Crystallography Open Database"}, "values": {"bulk_modulus_in_GPa": 115, "shear_modulus_in_GPa": 57, "Young's_modulus_in_GPa": 146}, "notes_on_the_results": {"notes": ["Elastic constants in GPa (atoms relaxed under strains of about 2%, x along a and y in the plane of a and b): C₁₁ = 191, C₁₂ = 75.3, C₁₃ = 74.8, C₃₃ = 208, C₄₄ = 52.2.", "A polycrystal, by Hill's mean: bulk modulus 115 GPa, shear modulus 56.6 GPa, Young's modulus 146 GPa, Poisson's ratio 0.29."]}, "run_times": {"this_calculation": ["The learned potential PET-OMat, finite-difference Hessian to precondition DFT's relaxation, 4 runs (2 atoms): 1 to 11 s each on 4 vCPUs (AMD EPYC), summing to 24 s.", "VASP, vdW-DF-cx relaxation in a fixed cell for the elastic constants, 4 runs (2 atoms, 11,492 k-points): from 67 s (1 step) to 9.2 min (3 steps) on 16 vCPUs, summing to 20 min.", "Together these used 5.3 vCPU-hours."]}}